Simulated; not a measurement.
{"formula": "Sr6Cu(CN2)2N3", "space_group": "P2_1/c", "property": "Bader charges", "method": {"name": "r²SCAN, with Bader's analysis of the density", "program": "our DFT code", "known_error": "In our tests on over 100 crystals, our DFT code's and VASP's mean charges of an element differed by 0.01 e in the median, and by about 0.3 e at most, in perchlorates, where our DFT code's match a calculation with all the electrons."}, "notes": ["Sites are numbered by element in the order of the structure's list, and are given only where an element's atoms differ by 0.05 e or more.", "A Bader charge is not an oxidation state: in a salt it's usually smaller, and in an alloy it also counts how the atoms share the space.", "Our own script averages the atoms' charges, and gives any maximum of the density on a bond between two like atoms of a non-metal or metalloid to those atoms.", "The remaining notes are on the crystal's structure and ground state.", "The gap in r²SCAN is typically 20 to 30% too narrow, by our tests."], "values": {"mean_charges_e": {"Sr": 1.47, "Cu": 0.07, "C": 1.58, "N": -1.72}, "charges_of_unlike_sites_e": {"Sr1": 1.47, "Sr2": 1.45, "Sr3": 1.5, "N1": -1.99, "N2": -1.63, "N3": -1.78, "N4": -1.62}, "mean_basin_volumes_Å3": {"Sr": 18.5, "Cu": 21.6, "C": 6.3, "N": 19.0}}, "structure": {"cell": {"a": 3.847, "b": 9.885, "c": 14.662, "beta": 92.04}, "sites": [["Sr", "4e", 0.0075, 0.0723, 0.6092], ["Sr", "4e", 0.467, 0.2458, 0.4446], ["Sr", "4e", 0.4683, 0.1022, 0.1666], ["Cu", "2a", 0, 0, 0], ["C", "4e", 0.1703, 0.7282, 0.7165], ["N", "2d", 0.5, 0, 0.5], ["N", "4e", 0.0142, 0.6683, 0.1924], ["N", "4e", 0.021, 0.6706, 0.4445], ["N", "4e", 0.3554, 0.6327, 0.7416]], "relaxed_in": "r²SCAN", "starting_structure": "a calculated one from the Open Quantum Materials Database"}, "ground_state": {"method": "r²SCAN", "program": "our DFT code", "energy_above_hull_meV_per_atom": 0, "magnetic_order": "none"}, "run_times": {"this_property": ["Our DFT code, r²SCAN single point with Bader charges (32 atoms, 72 k-points): 29 s on 16 vCPUs (AMD EPYC)."]}}